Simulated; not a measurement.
{"title": "Br• breaking the Ge–Ge dimer bond of (*Ge)₂(*GeCl)GeCl, on Ge(100)-(2×1), with one Cl on each dimer atom", "sort": "a radical's attack on a dimer bond", "process": "chemical etching, by neutral molecules or atoms in a vacuum, with no ions, light or solvent", "equation": "(*Ge)₂(*GeCl)GeCl + Br(g) → (*Ge)₂GeBrCl + *GeCl•", "notation": "A star marks an atom that is bound to the rest of the solid, a dot a dangling bond, and (g) one molecule or atom in the gas.", "surface": "Ge(100)-(2×1), with one Cl on each dimer atom.", "molecules": ["Br, bromine atom"], "series": [{"series": "A radical breaks one of a surface atom's bonds (the surface: Ge(100)-(2×1), with one Cl on each dimer atom; the site: 1; the bond: to *GeCl (a dimer bond); the atom's end groups: Cl; the atom's bonds to the solid: 3; the atom that the radical attacks: the reacting one)", "what_changes": "the etchant", "here": "Br"}, {"series": "A radical breaks one of a surface atom's bonds (the etchant: Br; the atom's end groups: Cl; the atom's bonds to the solid: 3; the atom that the radical attacks: the reacting one; the kind of bond: one to the solid)", "what_changes": "the surface and its site", "here": "Ge(100)-(2×1), with one Cl on each dimer atom; site 1; (*Ge)₂(*GeCl)GeCl; bond to *GeCl (a dimer bond)"}, {"series": "A radical breaks one of a surface atom's bonds (the etchant: Br; the surface: Ge(100)-(2×1), with one Cl on each dimer atom; the site: 1; the atom's end groups at first: Cl; the atom that the radical attacks: the reacting one; the kind of bond: one to the solid; the earlier steps' gas: Cl₂)", "what_changes": "the number of earlier steps on that atom", "here": "0, (*Ge)₂(*GeCl)GeCl, bond to *GeCl (a dimer bond)"}], "method": {"slab": "The slab was cut from the bulk crystal, with 7 atomic layers and an H-capped back. The lowest 2 layers and their H are held. For this record DFT relaxed all but the 32 held atoms of the slab's 80 (Ge₅₆H₁₆Cl₈), in a periodic cell of 11.31 by 11.31 Å at 90° (1.28 nm²) that is 27.5 Å high.", "dft": "Plane-wave PAW DFT, with a cutoff of 510 eV (around which the plane waves fade out), a 2×2 mesh of k-points shifted from Γ by 0.5 and 0.5 of a step, Gaussian smearing of 0.01 eV and a dipole correction. Each gas is one molecule in a box, at the same cutoff. Structures were converged on r²SCAN+rVV10's own forces, to 0.03 eV/Å unless a doubt says otherwise, by our optimiser, in which a learned potential only chooses the next point. Each energy is then a single point with a search for lower electronic states, magnetic ones included. The values in HSE06-D3(BJ), rev-vdW-DF2 and RPBE are such single points on r²SCAN+rVV10's structures, and not those methods' own minima or saddles. RPBE has no dispersion term, so can put a state that dispersion binds, as it does a large adsorbed molecule, far too high.", "search": "Paths were searched with the potential PET-MAD (PET-MAD-S 1.6, learned from r²SCAN without spin), with D3(BJ) added. From 1 choice of reacting atoms it relaxed 96 poses with the bonds half made, tried to climb from 3 of them to saddles, and drove the bonds from 10 other starts, and found 10 paths, repeats included. The lowest paths, if any, were then tried in DFT. A lower path, or another reaction altogether, may exist. Any barrier between the gas and the path's start wasn't searched for in DFT. Beside those counts, a second search from 21 new starts, with another learned potential, offered DFT no further path. Paths that begin after some other reaction were refused. The lowest product was also sought by a second search, from new starts. Products with no other broken bond were also sought from every side of the bond. DFT also relaxed an adsorbed form that an earlier search had met on this surface, for this step or another. The searches for paths gave DFT none of this step. In a further try DFT led the etchant to the bond along 5 open lines, which PET-MAD had helped to choose. On a line, one of the etchant's atoms was held near points 0.2 Å apart while the rest relaxed roughly, and was then let go. Saddles were sought freely from the humps of any line that ended as asked. Of 5 starts, 3 gave the step's new bonds with no other change, and 2 took the etchant to another atom or bond. The path that is given came from that try. The adsorbed complex was relaxed from a minimum that this try or an earlier search had met.", "clusters": "A value “on a cluster” is the slab's in HSE06-D3(BJ), plus the named method's less HSE06-D3(BJ)'s on H12BrCl2Ge9, which is cut from each structure around the reacting atoms, with H on its 12 cut bonds. A gas is its own cluster. Those runs are the DFT code's, all-electron and scalar-relativistic, with the functionals in x2c-TZVPPall with added diffuse functions, and with no counterpoise correction. Whatever the cluster leaves out, such as most of a molecule's binding by dispersion, stays the hybrid's. As a test of the cut, the change from r²SCAN+rVV10 to HSE06-D3(BJ) in the reaction energy differs by 0.01 eV between cluster and slab, or 1% of that value.", "zero_point_terms": "They are harmonic, from the vibrations of 10 atoms at and around the reacting bonds, with all the others held.", "warnings": "The optimiser's points go through the program's interface for dynamics, which can warn of a trajectory's energy whenever the search jumps to an unrelated structure. A real change of electronic state at a given structure shows against its single point, and is then listed as a doubt."}, "known_errors": ["For five abstractions of H from silanes and germane by H or Br atoms in the gas, whose measured activation energies are 0.03 to 0.22 eV, r²SCAN+rVV10 and HSE06-D3(BJ) gave no barrier, and CCSD(T) on r²SCAN+rVV10's paths was 67% too low, so all missed our mark. The highest step of one atom's removal didn't predict the measured activation energies of eight whole etches of Si and SiO₂, and missed our mark. Three of those, all by halogens or their atoms, had a stage for which no path to a stable product was found, and the other five were off by 0.8 eV on average (about 80%).", "In a random 44 steps with a whole barrier, a harder search from another seed moved that by a mean 0.04 eV (3%), and lowered no highest saddle by over 0.05 eV, but in two it found only a barrier 0.3 or 0.5 eV (5 or 48%) higher. Of eight with a partial or stray path, it lowered one by 1.05 eV (75% of those barriers' mean). Of 11 with no barrier, it gave a saddle in one. ", "Energies are electronic ones, extrapolated to no smearing, with no zero-point, thermal or entropy terms and no spin–orbit coupling. They hold for this slab and coverage, and the slab's size wasn't varied for this case."], "doubts": ["Semilocal DFT spreads an unpaired electron too widely, which usually lowers a radical's barriers, and can remove them.", "Spin–orbit coupling is left out. It lowers a free halogen atom more than a bound one, so energies from the gas are too low, slightly for Cl and most for I."], "reacting_bonds": {"mechanism_searched": "The radical binds to the reacting Ge atom, and the bond parts. An attack on the bond's other atom is another step.", "site_and_mechanism": "directly", "bonds_to_form": ["Ge49–Br81"], "bonds_to_break": ["Ge49–Ge52"]}, "outcome": "No barrier was found along this path. DFT followed it to the reacted state. It starts 0.18 eV below the reactants apart, with the gas's nearest atom 3.7 Å from one of the surface's. The etchant was led in along one line, and was let go 2.8 Å from the atom at which it was aimed. The old bond then still held, and was opened by a rough scan of its length. From any point to a later one the energy rose by no more than 0.05 eV. The gas can also stay whole, as the adsorbed complex, and the barrier from that is unknown. A free etchant may well be drawn to another atom first.", "values": [{"quantity": "barrier from the path's start to its end", "definition": "No saddle was found, in r²SCAN+rVV10. The other methods didn't test that.", "eV": {"r²SCAN+rVV10": 0.0}}, {"quantity": "adsorption energy", "definition": "The energy of the adsorbed complex less that of the reactants apart. It's negative where the gas binds, before it reacts. Only places near the reacting sites were searched.", "eV": {"HSE06-D3(BJ)": -0.26, "rev-vdW-DF2": -0.43, "RPBE": 0.28, "ωB97M-V on a cluster": -0.18}, "zero_point_term_to_add_eV": {"r²SCAN+rVV10": 0.01}}, {"quantity": "reaction energy", "definition": "The energy of the path's end less that of the reactants apart. It's negative where the step releases energy. The product is the minimum in which this path ends, and may not be the lowest.", "eV": {"r²SCAN+rVV10": -1.33, "HSE06-D3(BJ)": -1.27, "rev-vdW-DF2": -1.33, "RPBE": -0.45, "ωB97M-V on a cluster": -1.18}, "agreement": "The slab's 3 methods with dispersion agree on the sign, and span 0.06 eV, or 5% of r²SCAN+rVV10's value. RPBE, without dispersion, has the same sign as r²SCAN+rVV10.", "zero_point_term_to_add_eV": {"r²SCAN+rVV10": 0.02}}], "notes": ["A separate search over sites and conformers found no product of this equation alone that lies more than 0.05 eV below this path's."], "states": {"about": "All of these are r²SCAN+rVV10's, unless a key names another method. An atom's number is its place in the cell, and a bonded neighbour is any atom within about 1.3 times the sum of the covalent radii, which at a saddle can be a mere contact. Energies count from the surface before the step, with any arriving gas far away. Bader's charges are left out where their basins were doubtful, and on a slab with covalent bonds between like atoms, where their signs can mislead. Löwdin's are on another scale, and are too positive by the electrons that their orbitals miss, as their mean shows. Atoms' moments are Hirshfeld's. A slab's gap and edges are those of the whole thin slab at its k-points, surface states and underside included, so they aren't the material's own. Those points omit Γ, so they can overstate even the slab's gap, and serve only to compare states. The dipole is the whole cell's, and is positive where its positive end is on top.", "in_order": [{"state": "the surface before the step", "is": "a minimum", "lengths_Å": {"Ge49–Ge52": 2.52}, "bonded_neighbours_Å": {"Ge49": "Cl73 2.15, Ge41 2.45, Ge42 2.45, Ge52 2.52", "Ge52": "Cl76 2.15, Ge44 2.45, Ge45 2.45, Ge49 2.52"}, "loewdin_charges_e": {"Ge49": 0.32, "Ge52": 0.32, "mean of all atoms": 0.03}, "gap_eV": {"r²SCAN+rVV10": 1.32, "HSE06-D3(BJ)": 1.74}, "band_edges_from_the_vacuum_eV": {"r²SCAN+rVV10": {"highest_filled": -6.41, "lowest_empty": -5.09}, "HSE06-D3(BJ)": {"highest_filled": -6.68, "lowest_empty": -4.93}}, "dipole_e_Å": -1.13}, {"state": "the arriving gas", "is": "an atom of Br", "bonded_neighbours_Å": {"Br81": "none"}, "loewdin_charges_e": {"Br81": 0.01, "mean of all atoms": 0.01}, "moments_muB": {"molecule": 1.0, "Br81": 1.0}}, {"state": "the adsorbed complex", "is": "a minimum off the path, the lowest that was found with the gas whole, which may lie at another site", "lengths_Å": {"Br81–Cl77": 3.02, "Br81–Cl73": 3.02}, "bonded_neighbours_Å": {"Cl73": "Ge49 2.18", "Cl77": "Ge53 2.18", "Br81": "none"}, "loewdin_charges_e": {"Cl73": -0.14, "Cl77": -0.14, "Br81": -0.11, "mean of all atoms": 0.03}, "moments_muB": {"cell": 1.0, "Br81": 0.71, "Cl77": 0.14, "Cl73": 0.14}, "gap_eV": {"r²SCAN+rVV10": 0.21, "HSE06-D3(BJ)": 0.79}, "dipole_e_Å": -1.14}, {"state": "the path's start", "is": "no minimum, but the outer end of the line along which the etchant was led", "energy_eV": -0.18, "lengths_Å": {"Ge49–Br81": 5.26, "Ge49–Ge52": 2.52}}, {"state": "the path's end", "is": "a minimum", "energy_eV": -1.33, "lengths_Å": {"Ge49–Br81": 2.35, "Ge49–Ge52": 3.44}, "bonded_neighbours_Å": {"Ge49": "Cl73 2.16, Br81 2.35, Ge41 2.44, Ge42 2.45", "Ge52": "Cl76 2.15, Ge45 2.44, Ge44 2.44", "Br81": "Ge49 2.35"}, "loewdin_charges_e": {"Ge49": 0.46, "Ge52": 0.29, "Br81": -0.06, "mean of all atoms": 0.03}, "moments_muB": {"cell": 1.0, "Ge52": 0.36, "Br81": 0.14}, "gap_eV": {"r²SCAN+rVV10": 0.66, "HSE06-D3(BJ)": 1.0}, "dipole_e_Å": -1.06}]}, "structures": {"about": "Positions in Å of the reacting groups and the atoms that hold them, with the vacuum along +z. The minima and saddles are r²SCAN+rVV10's. The slab is periodic in its plane, so two bonded atoms may be printed a cell apart.", "the path's start": "Ge41 4.30 4.18 14.00; Ge42 7.14 7.02 14.01; Ge44 7.01 1.48 14.01; Ge45 9.84 4.30 14.01; Ge49 6.18 5.14 15.24; Ge52 7.96 3.35 15.26; Cl73 5.68 5.59 17.29; Cl76 8.40 2.87 17.31; Br81 5.85 3.25 20.14", "the path's end": "Ge41 4.29 4.14 13.98; Ge42 7.18 7.02 13.98; Ge44 7.01 1.45 13.97; Ge45 9.87 4.31 13.97; Ge49 5.73 5.58 15.33; Ge52 8.17 3.15 15.27; Cl73 4.37 6.97 16.25; Cl76 9.19 2.14 16.88; Br81 6.60 4.66 17.32"}, "run_times": ["search for the step's paths with the learned potential PET-MAD and D3(BJ), 2 runs (81 atoms): 328 to 471 s each on 16 vCPUs (AMD EPYC).", "starts for a second search with the learned potential PET-MAD and D3(BJ), 2 runs (81 atoms): 142 to 207 s each on 8 vCPUs (AMD EPYC).", "searches for saddles and their ends with a learned potential, and not DFT, 2 runs (81 atoms): 5 to 107 s each on one shared H100.", "r²SCAN+rVV10 relaxation, with the learned potential PET-MAD choosing the steps, 11 runs (80 to 81 atoms): 51 to 1,684 s each on 16 vCPUs (AMD EPYC, AMD EPYC 9755, Intel Xeon).", "r²SCAN+rVV10 single point, with a search for lower electronic states, 16 runs (80 to 81 atoms): 109 to 886 s each on 16 vCPUs (AMD EPYC, AMD EPYC 9755, Intel Xeon, Intel Xeon 6975P-C).", "r²SCAN+rVV10 relaxation of a molecule in the DFT code, with the learned potential PET-MAD choosing the steps (1 atoms): 67 s on 8 vCPUs (AMD EPYC).", "r²SCAN+rVV10 single point of a molecule in the DFT code, with a search for lower electronic states (1 atoms): 63 s on 8 vCPUs (AMD EPYC).", "r²SCAN+rVV10 search for saddles and their ends in the DFT code, with the learned potential PET-MAD choosing the steps, 3 runs (81 atoms): 2,095 to 8,751 s each on 16 vCPUs (AMD EPYC, Intel Xeon).", "search for the lowest product with the learned potential PET-MAD and D3(BJ) (81 atoms): 162 s on 16 vCPUs (AMD EPYC).", "rev-vdW-DF2 single point of a molecule in the DFT code, with a search for lower electronic states (1 atoms): 55 s on 8 vCPUs (AMD EPYC).", "RPBE single point of a molecule in the DFT code, with a search for lower electronic states (1 atoms): 26 s on 8 vCPUs (AMD EPYC).", "HSE06-D3(BJ) single point of a molecule in the DFT code, with a search for lower electronic states (1 atoms): 24 s on 8 vCPUs (AMD EPYC).", "rev-vdW-DF2 single point, with a search for lower electronic states, 4 runs (80 to 81 atoms): 101 to 921 s each on 16 vCPUs (AMD EPYC, Intel Xeon).", "RPBE single point, with a search for lower electronic states, 4 runs (80 to 81 atoms): 59 to 586 s each on 16 vCPUs (AMD EPYC, Intel Xeon).", "HSE06-D3(BJ) single point, with a search for lower electronic states (80 atoms): 24 s on one H200.", "HSE06-D3(BJ) single point, with a search for lower electronic states, 3 runs (81 atoms): 22 to 32 s each on one H100.", "r²SCAN+rVV10 force constants by finite differences in the DFT code, 10 runs (80 to 81 atoms): 1,099 to 3,855 s each on 16 vCPUs (AMD EPYC 9755, Intel Xeon 6975P-C).", "r²SCAN+rVV10 force constants by finite differences in the DFT code (1 atoms): 67 s on 8 vCPUs (AMD EPYC).", "single points on a second search's paths with the learned potential PET-MAD and D3(BJ) (81 atoms): 30 s on 4 vCPUs (AMD EPYC).", "rev-vdW-DF2 single points on 3 structures in the DFT code, with a search for lower electronic states (81 atoms): 539 s on 16 vCPUs (Intel Xeon).", "RPBE single points on 3 structures in the DFT code, with a search for lower electronic states (81 atoms): 385 s on 16 vCPUs (AMD EPYC).", "HSE06-D3(BJ) single points on 3 structures in the DFT code, with a search for lower electronic states (81 atoms): 85 s on one H100.", "single points of a molecule or a capped cluster in HSE06-D3(BJ), ωB97M-V, r²SCAN+rVV10, in a triple-zeta basis, in the DFT code, 5 runs (23 to 26 atoms): 15 to 233 s each on 16 vCPUs (AMD EPYC, Intel Xeon 6975P-C).", "single points of a molecule or a capped cluster in HSE06-D3(BJ), ωB97M-V, r²SCAN+rVV10, in a triple-zeta basis, in the DFT code (1 atoms): 3 s on 8 vCPUs (AMD EPYC).", "search for open lines to the bond with the learned potential PET-MAD and D3(BJ) (81 atoms): 839 s on 16 vCPUs (AMD EPYC).", "r²SCAN+rVV10 search for a direct attack in the DFT code, with the learned potential PET-MAD choosing the steps, 5 runs (81 atoms): 2,654 to 3,430 s each on 16 vCPUs (AMD EPYC, Intel Xeon).", "first guesses at the step's saddles with the learned potential PET-MAD and D3(BJ) (81 atoms): 194 s on 16 vCPUs (AMD EPYC).", "relaxations with a learned potential, and not DFT (81 atoms): 7 s on one shared H100.", "checks of the proposed structures with the learned potential PET-MAD and D3(BJ) (81 atoms): 19 s on 8 vCPUs (AMD EPYC).", "search for an intact product with the learned potential PET-MAD and D3(BJ) (81 atoms): 299 s on 16 vCPUs (AMD EPYC).", "rev-vdW-DF2 single points on 2 structures in the DFT code, with a search for lower electronic states, 2 runs (81 atoms): 216 to 543 s each on 16 vCPUs (AMD EPYC, AMD EPYC 9755).", "RPBE single points on 2 structures in the DFT code, with a search for lower electronic states, 2 runs (81 atoms): 253 to 473 s each on 16 vCPUs (AMD EPYC, AMD EPYC 9755).", "HSE06-D3(BJ) single points on 2 structures in the DFT code, with a search for lower electronic states, 2 runs (81 atoms): 58 to 61 s each on one H100."]}